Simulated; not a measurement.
{"step": "SiCl2* → SiCl* + Cl*", "face": "Mo(110)", "about": "Part of a network of reactions for the thermal atomic layer deposition of Mo on itself. The slab was cut from the crystal at rev-vdW-DF2's lattice (a = 3.149 Å), and is 6.7 Å thick, with its lowest 50% of atoms held. In rev-vdW-DF2's tests of this slab with Cl, CO and an adatom, a finer k-mesh than the energies' moved an energy of adsorption by up to 0.03 eV (1.5%), a wider cell (where the site was the same) by 0.02 eV (0.8%), and more held layers by 0.02 eV (0.9%), where the percentages are of those energies' mean size. ", "method": "Plane-wave PAW DFT in our DFT code. rev-vdW-DF2 made the structures and vibrations, from starts that learned potentials proposed, and r²SCAN+rVV10, optB88-vdW and RPBE are single points on those structures. optB88-vdW is close kin to rev-vdW-DF2, so their agreement shows little, and RPBE has no dispersion, so it binds large fragments too weakly. A star marks what is adsorbed. Each fragment is alone in its cell on a clean face, where a film that grows is crowded and rough. Energies are electronic, with no zero-point energy unless they say so. The slab is Mo64, with its lowest 32 atoms held, in a cell of 1.12 nm² by 22.5 Å, with a dipole correction. Its k-mesh is 2×2 shifted for structures and 3×3 for energies, which are extrapolated from a Gaussian smearing of 0.2 eV. Each energy had a search for lower electronic states. rev-vdW-DF2's also tested for a magnet, and the other methods have spin only where it found one. Wavenumbers are with the slab held still, so by the reduced mass the stretch of a bond to one of its atoms is too low, by up to about half where that atom is much the lighter. Reactants and products are each at their lowest found, and apart, from runs that aren't among those timed here. Free molecules and solids were relaxed in rev-vdW-DF2 too, in cells and meshes of their own, and each method has one cutoff for them and the slab. Atoms count as bonded within 1.22 times the sum of their covalent radii plus 0.1 Å, and hollows of different stacking aren't told apart.", "search": "The learned potential PET-MAD began 18 scans and 40 guesses with the bonds half made, and refined the lowest, which it also tried at 24 other places. Another learned potential climbed from 32 copies of the lowest tops. DFT tried 2 of the lowest paths, and a lower one may exist. Moves between sites and conformers are taken to be faster than the step. One calculator jumped between all these structures, which is the likely cause of any warning on its trajectory's energy.", "known_errors": ["Against 15 barriers of small molecules on Ru, Rh, Ir and NiAl, derived from measurements (three are those of functionals that match molecular beams, one of them RPBE), the mean absolute error was 0.41 eV (46% of the mean size) in rev-vdW-DF2, 0.50 (55%) in r²SCAN+rVV10, 0.35 (39%) in optB88-vdW and 0.16 (18%) in RPBE. On average rev-vdW-DF2 put the 7 from the gas 0.56 eV (77%) too low, the 5 splittings on the surface 0.29 eV (31%) too low and the 3 recombinations 0.28 eV (22%) too high. In rev-vdW-DF2, 29 differences between them of over 0.2 eV (0.87 on average) were 58% off, and 86% had the right sign. So rev-vdW-DF2 missed our pass mark (0.2 eV and 25%, with differences under 50% off and 85% right in sign). RPBE met it. Trends between faces are barely tested. No measured case had a halogen, a precursor or a large ligand, or was on Mo or a silicide.", "A random 162 steps were searched again on PET-MAD alone, about three times as hard and from another seed. In rev-vdW-DF2 its top was over 0.1 eV lower (about 14% of a typical barrier) in 24, and that much higher in 11. Only 10 of the lower ones were converged saddles that lead to the products, and those were at most 0.5 eV lower.", "As a test of the program alone, VASP made r²SCAN+rVV10 single points on the same structures for 1099 steps of smaller fragments without spin. Its barriers differed from our DFT code's by a mean 0.004 eV (0.6% of their mean size), and by at most 0.03."], "outcome": "The top is a saddle that was converged on DFT's forces, with a negative curvature along its mode. DFT relaxations from its two sides gave the structures before and after it. Those could stop at 0.05 eV/Å, so either may be a shelf and no true minimum.", "top_above_the_reactants_eV": {"rev-vdW-DF2": 0.0, "r²SCAN+rVV10": 0.02, "optB88-vdW": 0.0, "RPBE": 0.02, "range": "0.02 eV, of values near zero (0.02 eV without RPBE)"}, "top_above_the_free_molecule_eV": {"rev-vdW-DF2": -3.06, "r²SCAN+rVV10": -3.45, "optB88-vdW": -2.98, "RPBE": -2.09, "range": "1.36 eV, 47% of their mean size (0.47 eV without RPBE)", "signs": "agree"}, "reaction_energy_eV": {"rev-vdW-DF2": -1.32, "r²SCAN+rVV10": -1.5, "optB88-vdW": -1.32, "RPBE": -1.46, "range": "0.18 eV, 13% of their mean size (0.18 eV without RPBE)", "signs": "agree"}, "rates": {"about": "By transition-state theory, at kT/h over the highest in free energy of the top and the two sides, with no tunnelling, diffusion or count of equivalent paths. Where two fragments meet, a constant is per site, and is to be multiplied by both coverages. The adsorbate's atoms vibrate harmonically on a rigid slab, with imaginary modes and those under 50 cm⁻¹ raised to that, which understates the entropy of what is loosely bound.", "°C": [200, 300, 400], "forward": {"rev-vdW-DF2_zero_point_change_to_the_top_eV": -0.01, "rev-vdW-DF2_prefactor_over_the_top_at_300_°C_per_s": "2.9e+12", "log10_rate_constant_per_s": {"rev-vdW-DF2": [12.5, 12.5, 12.5], "r²SCAN+rVV10": [12.3, 12.4, 12.4], "optB88-vdW": [12.5, 12.5, 12.5], "RPBE": [12.3, 12.3, 12.4], "range": [0.2, 0.2, 0.1], "range_without_RPBE": [0.2, 0.1, 0.1]}}, "backward": {"rev-vdW-DF2_zero_point_change_to_the_top_eV": -0.02, "rev-vdW-DF2_prefactor_over_the_top_at_300_°C_per_s": "4.7e+12", "log10_rate_constant_per_s": {"rev-vdW-DF2": [-1.2, 1.2, 2.9], "r²SCAN+rVV10": [-3.3, -0.5, 1.5], "optB88-vdW": [-1.2, 1.3, 3.0], "RPBE": [-2.9, -0.2, 1.8], "range": [2.1, 1.8, 1.5], "range_without_RPBE": [2.1, 1.8, 1.5]}}, "from_the_gas": {"about": "Of an ideal gas that is trapped at every collision, and then either leaves or takes this step, on 15 sites a nm².", "collisions_per_site_and_s_at_10_Pa": [8100.0, 7400.0, 6800.0], "log10_chance_per_collision": {"rev-vdW-DF2": [0.0, 0.0, 0.0], "r²SCAN+rVV10": [0.0, 0.0, 0.0], "optB88-vdW": [0.0, 0.0, 0.0], "RPBE": [0.0, 0.0, 0.0], "range": [0.0, 0.0, 0.0], "range_without_RPBE": [0.0, 0.0, 0.0]}}}, "in_rev-vdW-DF2": {"apart": {"SiCl2*": "Cl to 1 Mo (×2); Si to 3 Mo", "Cl*": "Cl to 3 Mo", "SiCl*": "Si to 4 Mo"}, "along_the_path": {"before": {"eV_against_the_top_on_the_structures_mesh": 0.0, "parting_Cl1–Si2_Å": 2.29, "bonded": "Cl to 1 Mo (×2); Si to 3 Mo"}, "top": {"eV_against_the_top_on_the_structures_mesh": 0.0, "parting_Cl1–Si2_Å": 2.4, "bonded": "Cl to 1 Mo (×2); Si to 3 Mo"}, "after": {"eV_against_the_top_on_the_structures_mesh": -2.07, "parting_Cl1–Si2_Å": 3.91, "bonded": "Cl to 3 Mo (×2); Si to 4 Mo"}}, "at_the_top": {"bonds_to_the_slab_Å": {"Cl1–Mo(s)": [2.54], "Si2–Mo(s)": [2.42, 2.66, 2.73], "Cl3–Mo(s)": [2.58]}, "own_bonds_Å": {"Cl1–Si2": 2.4, "Si2–Cl3": 2.22}, "bader_charge_e": -0.74, "bader_charges_e": {"Cl1": -0.62, "Si2": 0.55, "Cl3": -0.67}, "work_function_eV": {"clean": 4.84, "with_it": 4.8}, "d_band_centre_of_the_bonded_atoms_when_clean_eV": -0.21, "largest_move_of_a_slab_atom_Å": 0.11, "wavenumbers_cm-1": "59i 61 82 107 140 163 233 238 379", "structure_Å": "Cl1 0.00 0.00 2.52; Si2 1.72 -1.59 1.99; Cl3 3.35 -0.24 2.67; Mo(s) 0.45 -0.31 0.03; Mo(s) 1.36 -2.96 0.02; Mo(s) 3.21 -0.31 0.10"}}, "notes": ["Past the top further bonds part, to give 2 Cl* + Si*, so the path doesn't end at the equation's products, and any backward rate follows only from detailed balance.", "No barrier was sought between the gas and its adsorbed state."], "run_times": ["a search for a fragment's poses with the learned potential PET-MAD (67 atoms): 130 s on 16 vCPUs (AMD EPYC).", "a search for a step's saddles with the learned potential PET-MAD (67 atoms): 259 s on 16 vCPUs (AMD EPYC).", "rev-vdW-DF2 search for a saddle and its ends in our DFT code, with the learned potential PET-MAD choosing the steps (67 atoms): 619 s on 16 vCPUs (AMD EPYC).", "rev-vdW-DF2 relaxation of a slab in our DFT code (64 atoms): 29 s on 16 vCPUs (AMD EPYC).", "rev-vdW-DF2 single point on a slab in our DFT code, with a search for lower electronic states, 3 runs (64 to 67 atoms): 19 to 242 s each on 16 vCPUs (AMD EPYC).", "r²SCAN+rVV10 single point on a slab in our DFT code, with a search for lower electronic states, 2 runs (64 to 67 atoms): 123 s each on 16 vCPUs (AMD EPYC).", "optB88-vdW single point on a slab in our DFT code, with a search for lower electronic states, 2 runs (64 to 67 atoms): 37 to 40 s each on 16 vCPUs (AMD EPYC).", "RPBE single point on a slab in our DFT code, with a search for lower electronic states, 2 runs (64 to 67 atoms): 32 to 39 s each on 16 vCPUs (AMD EPYC).", "searches for saddles and their ends with a learned potential, and not DFT (67 atoms): 20 s on one shared H100.", "rev-vdW-DF2 force constants of an adsorbate by finite differences in our DFT code (67 atoms): 191 s on 16 vCPUs (AMD EPYC)."]}